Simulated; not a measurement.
{"formula": "K2Ca6Si4O15", "space_group": "P2/c", "property": "point defect", "of": {"defect": "Ca on K's site"}, "method": {"name": "r²SCAN supercell at one k-point, searched from several starting structures in PBEsol, corrected for its size, and set against HSE06's band edges", "program": "VASP 6.6.1, with our DFT code for the band edges and the permittivity, and pydefect 0.10.1 for the correction"}, "notes": ["Charges from +1 to −1 were calculated, in a supercell of 108 atoms whose images lie 9.2 Å apart. There, at one mean-value k-point, away from Γ, VASP relaxed eleven defect structures with PBEsol, and then, with r²SCAN, the best at each charge that the defect held. A relaxation stops, often at its first step in the second functional, once it is predicted to gain under 4 meV more in the first or 8 meV in the second, and that gain is counted. One that runs out of steps may have up to 50 meV left. The size correction (after Kumagai and Oba) uses a static permittivity of 8.8 to 10.5 by axis.", "The remaining notes are on the crystal's structure and ground state.", "The gap in r²SCAN is typically 20 to 30% too narrow, by our tests."], "caution": "Some of these results are doubtful; see the notes after them.", "structure": {"cell": {"a": 7.381, "b": 5.544, "c": 17.156, "beta": 90.33}, "sites": [["K", "4g", 0.0265, 0.2474, 0.417], ["Ca", "2e", 0, 0.7034, 0.25], ["Ca", "2f", 0.5, 0.6505, 0.25], ["Ca", "4g", 0.2455, 0.261, 0.5909], ["Ca", "4g", 0.4898, 0.2342, 0.4194], ["Si", "4g", 0.2241, 0.2114, 0.2369], ["Si", "4g", 0.2673, 0.2492, 0.9341], ["O", "2e", 0, 0.2574, 0.25], ["O", "4g", 0.0726, 0.252, 0.8876], ["O", "4g", 0.2464, 0.072, 0.7156], ["O", "4g", 0.2751, 0.0256, 0.9979], ["O", "4g", 0.2732, 0.3903, 0.1646], ["O", "4g", 0.2935, 0.4937, 0.9867], ["O", "4g", 0.3224, 0.3141, 0.3129], ["O", "4g", 0.4473, 0.2075, 0.8806]], "relaxed_in": "r²SCAN", "starting_structure": "a calculated one from the Open Quantum Materials Database"}, "values": {"host_band_gap_eV": 6.66, "stable_charges": [1, 0], "further_charges_may_be_stable": true, "transition_levels": [{"charges": "+1/0", "above_valence_band_eV": null, "below_conduction_band_eV": null}], "formation_energy_with_fermi_level_at_valence_band_top_eV": {"+1": -3.73, "0": null, "-1": 9.12}, "formation_energy_with_fermi_level_in_mid_gap_eV": -0.4, "growth_for_these_energies": {"favours_the_defect": "most", "chemical_potentials_from_elements_at_0_K_eV": {"Ca": -1.44, "K": 0.0}, "in_equilibrium_with": ["elemental K", "solid Ca₂SiO₄ from the Materials Project", "solid KSi from the Materials Project"]}, "opposite_growth": {"chemical_potentials_from_elements_at_0_K_eV": {"Ca": -5.5, "K": -1.99}, "in_equilibrium_with": ["O₂ gas at 1000 K and 1 bar", "solid K₆Si₂O₇ from the Materials Project", "solid K₄CaSi₃O₉ (structure by analogy)"], "adds_to_formation_energy_eV": 2.06}, "unpaired_electrons": {"+1": 0, "0": 1}}, "ground_state": {"method": "r²SCAN", "program": "our DFT code", "energy_above_hull_meV_per_atom": 0, "magnetic_order": "none"}, "notes_on_the_results": {"notes": ["Aligned by the mean electrostatic potential, HSE06's valence-band top lies 0.80 eV below r²SCAN's, and its conduction-band bottom 0.21 eV above r²SCAN's, whose gap is 5.65 eV with the supercell's settings. Unless it is said below, a deep level stays put while those edges move, so its depth changes by that edge's shift.", "It isn't known whether the defect can turn negative.", "At a charge of +1, it has 8 O at 2.37 to 3.10 Å and 2 Si at 3.17 Å, where K had 9 O at 2.71 to 3.20 Å and 2 Si at 3.22 to 3.29 Å (of which 1 O is now 3.47 Å away), and lies 0.3 Å off the site. At a charge of 0 the defect has the localised electron. 37% of its orbital is on one Ca, with 15% on one K and 20% in all on two more Ca nearby. The first Ca's 7 bonds to O, of 2.37 to 2.68 Å, change by between −0.02 and +0.11 Å.", "At a charge of −1 it or the atoms near it can rearrange, but the best such structure that was found misses being stable by 0.63 eV where it comes nearest: it has 7 O at 2.43 to 2.72 Å and 2 Si at 3.19 to 3.22 Å, where K had 9 O at 2.71 to 3.20 Å and 2 Si at 3.22 to 3.29 Å (of which 2 O are now 3.59 to 4.03 Å away), and lies 0.5 Å off the site.", "The following capture's numbers are only for information, and aren't settled, since the energy of one of its two charges isn't. At a charge of 0 the defect can capture a hole from the valence-band top, which frees 5.56 eV. The atoms then move, by 4.3 amu^½ Å in mass-weighted distance, and give 1.32 eV to phonons, so the emission peaks at 4.24 eV. Of that relaxation, 0.34 eV is the correction for the cell's size, mostly for the ions' polarisation beyond it. The motion and its forces are only those within the cell. By the forces that set off that motion, the phonons' mean energy is 55 meV, and so the Huang–Rhys factor is 24. That makes the band 0.64 eV wide at half its height in the cold, and 0.72 eV at 300 K. The two states' parabolas cross 3.4 eV up, which is the classical barrier to capture without light. Any error in HSE06's gap passes into these energies.", "At a charge of 0 the electron is loosely trapped. In our tests such ones came out up to 1.1 eV deeper than in HSE06, so that charge's energy and levels aren't settled.", "These numbers aren't settled, and are only for information. With the Fermi level at the valence-band top, the formation energy came out at 1.83 eV at a charge of 0. A localised carrier's energy is from an orbital of the distorted cell without it, and moves with its band edge from r²SCAN to HSE06. Counted from the valence-band top, the runs put the level (+1/0) at 5.56 eV.", "O₂ is taken as no richer than at 1000 K and 1 bar, and all else is at 0 K. With the Fermi level less than 3.73 eV above the valence-band top its energy is below zero, so it would form until it had pushed the Fermi level back.", "Only the nearest neighbours are listed, so longer bonds may be left out. HSE06 often makes so wide a gap too narrow, by a few tenths of an eV or, in the widest, by over 2 eV, so levels may lie further from one edge or both than is given, and one just inside the true gap may be missed. The edges' error also passes into the formation energies of charged states, and of those with a shallow or localised carrier."], "on_the_method": {"known_error": "This sort of defect wasn't checked systematically, but donors' levels deeper than 0.1 eV were 0.4 eV from measured ones on average, and anion vacancies' 0.6 eV; formation energies were 0.5 eV off for Schottky and Frenkel pairs, nearly all in halides, and a like calculation of neutral oxygen vacancies was 0.8 eV off."}}, "run_times": {"this_property": ["Our DFT code, r²SCAN single point (54 atoms, 12 k-points): 25 s on 4 vCPUs (AMD EPYC).", "Our DFT code, HSE06 single point with band energies (54 atoms, 8 k-points, bands at 3 k-points): 7.2 min on 16 vCPUs (AMD EPYC).", "Our DFT code, r²SCAN single point with band energies (54 atoms, 24 k-points, bands at 4 k-points): 17 s on 16 vCPUs (AMD EPYC).", "Our DFT code, r²SCAN DFPT Γ-point phonons, permittivity and Born charges with their ground state (54 atoms, 12 k-points, further k-points of its own for the field's response): 3.1 min on 16 vCPUs (AMD EPYC).", "pydefect, finite-size charge corrections, 18 runs: 3 to 5 s each on 4 vCPUs, summing to 64 s.", "Its runs, timed or not, include those on the perfect crystal, and any on an element, but not those behind its hull of competing phases."]}}